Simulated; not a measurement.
{"series": "Pd adatoms at a close-packed step of metals' bcc (110) faces", "what_changes": "the substrate's metal", "about": "These values are gathered from the members' own records, and the series may have further members that aren't given here. A pair of members is compared in the methods that have both. The methods disagree on it if two put it in opposite orders, each by more than any stated margin, and it's otherwise too close to tell if one is within that margin. Signs are counted likewise. A percentage is null where the mean size is within the margin. Agreement between methods doesn't show that they're right.", "quantities": [{"quantity": "barrier for hopping along the step's foot, in eV", "methods_and_checks": ["Plane-wave PAW in the DFT code. Sites and paths were searched on a learned potential that was corrected to each member's first method, and were converged in every semilocal one, while any hybrid's values are single points. The steps lie only four to six rows apart, and wider terraces weren't tried. That, the slab's thinness and its k-mesh can each move a small value by a large part of itself. A barrier for hopping is the highest saddle on the lowest route that was found from the adatom's lowest site to a copy of it, less that site's energy. Against 5 measured barriers along steps, r²SCAN+rVV10's median error is 35% (0.27 eV), and against 10 measured Ehrlich–Schwoebel barriers it is 0.15 eV (120% of their mean size), with 0.68 eV the worst. PBEsol's are 39% and 136%, and RPBE's 30% and 98%. Always guessing the median measured value would err by 18% and 0.05 eV (44%), so both miss our marks. It was noticed afterwards that one measured descent probably counts from a trap at the step's brink. Counted so, r²SCAN+rVV10's median error falls to 0.10 eV (85%), which still misses. Real steps have kinks, at which descent can be easier."], "members": [{"member": "V(110)", "note": "Its own record lists a doubt.", "PBEsol": 0.365, "r²SCAN+rVV10": 0.377, "RPBE": 0.325}, {"member": "Nb(110)", "note": "Its own record lists a doubt.", "PBEsol": 0.46, "r²SCAN+rVV10": 0.447, "RPBE": 0.405}, {"member": "Mo(110)", "note": "Its own record lists a doubt.", "r²SCAN+rVV10": 0.337, "PBEsol": 0.341, "RPBE": 0.269}, {"member": "Ta(110)", "note": "Its own record lists a doubt.", "PBEsol": 0.512, "r²SCAN+rVV10": 0.514, "RPBE": 0.447}, {"member": "W(110)", "note": "Its own record lists a doubt.", "r²SCAN+rVV10": 0.356, "PBEsol": 0.351, "RPBE": 0.281}], "agreement": {"margin": 0.02, "all methods": {"on_each_member's_sign": {"agree": 5, "disagree": 0}, "on_each_pair's_order": {"agree": 8, "disagree": 0, "too_close_to_tell": 2}}, "r²SCAN+rVV10 against PBEsol": {"on_each_member's_sign": {"agree": 5, "disagree": 0}, "on_each_pair's_order": {"agree": 8, "disagree": 0, "too_close_to_tell": 2}, "mean_difference": 0.0004, "mean_absolute_difference_as_percent_of_the_mean_size": 1.8, "mean_absolute_difference_in_changes_between_members_as_percent_of_their_mean_size": 13.1}, "RPBE against PBEsol": {"on_each_member's_sign": {"agree": 5, "disagree": 0}, "on_each_pair's_order": {"agree": 8, "disagree": 0, "too_close_to_tell": 2}, "mean_difference": -0.0604, "mean_absolute_difference_as_percent_of_the_mean_size": 14.9, "mean_absolute_difference_in_changes_between_members_as_percent_of_their_mean_size": 17.5}}}, {"quantity": "Ehrlich–Schwoebel barrier, by a hop, in eV", "methods_and_checks": ["Plane-wave PAW in the DFT code. Sites and paths were searched on a learned potential that was corrected to each member's first method, and were converged in every semilocal one, while any hybrid's values are single points. The steps lie only four to six rows apart, and wider terraces weren't tried. That, the slab's thinness and its k-mesh can each move a small value by a large part of itself. An Ehrlich–Schwoebel barrier is the descent's saddle less that of the terrace's hop. Against 5 measured barriers along steps, r²SCAN+rVV10's median error is 35% (0.27 eV), and against 10 measured Ehrlich–Schwoebel barriers it is 0.15 eV (120% of their mean size), with 0.68 eV the worst. PBEsol's are 39% and 136%, and RPBE's 30% and 98%. Always guessing the median measured value would err by 18% and 0.05 eV (44%), so both miss our marks. It was noticed afterwards that one measured descent probably counts from a trap at the step's brink. Counted so, r²SCAN+rVV10's median error falls to 0.10 eV (85%), which still misses. Real steps have kinks, at which descent can be easier."], "members": [{"member": "V(110)", "note": "Its own record lists a doubt.", "PBEsol": 0.929, "r²SCAN+rVV10": 1.111, "RPBE": 0.847}, {"member": "Nb(110)", "note": "Its own record lists a doubt.", "PBEsol": 0.717, "r²SCAN+rVV10": 0.751, "RPBE": 0.594}, {"member": "Mo(110)", "note": "Its own record lists a doubt.", "r²SCAN+rVV10": 0.497, "PBEsol": 0.496, "RPBE": 0.37}, {"member": "Ta(110)", "note": "Its own record lists a doubt.", "PBEsol": 0.735, "r²SCAN+rVV10": 0.771, "RPBE": 0.598}, {"member": "W(110)", "note": "Its own record lists a doubt.", "r²SCAN+rVV10": 0.404, "PBEsol": 0.409, "RPBE": 0.289}], "agreement": {"margin": 0.02, "all methods": {"on_each_member's_sign": {"agree": 5, "disagree": 0}, "on_each_pair's_order": {"agree": 9, "disagree": 0, "too_close_to_tell": 1}}, "r²SCAN+rVV10 against PBEsol": {"on_each_member's_sign": {"agree": 5, "disagree": 0}, "on_each_pair's_order": {"agree": 9, "disagree": 0, "too_close_to_tell": 1}, "mean_difference": 0.0496, "mean_absolute_difference_as_percent_of_the_mean_size": 7.9, "mean_absolute_difference_in_changes_between_members_as_percent_of_their_mean_size": 32.0}, "RPBE against PBEsol": {"on_each_member's_sign": {"agree": 5, "disagree": 0}, "on_each_pair's_order": {"agree": 9, "disagree": 0, "too_close_to_tell": 1}, "mean_difference": -0.118, "mean_absolute_difference_as_percent_of_the_mean_size": 17.9, "mean_absolute_difference_in_changes_between_members_as_percent_of_their_mean_size": 9.1}}}, {"quantity": "Ehrlich–Schwoebel barrier, by exchange, in eV", "methods_and_checks": ["Plane-wave PAW in the DFT code. Sites and paths were searched on a learned potential that was corrected to each member's first method, and were converged in every semilocal one, while any hybrid's values are single points. The steps lie only four to six rows apart, and wider terraces weren't tried. That, the slab's thinness and its k-mesh can each move a small value by a large part of itself. An Ehrlich–Schwoebel barrier is the descent's saddle less that of the terrace's hop. Against 5 measured barriers along steps, r²SCAN+rVV10's median error is 35% (0.27 eV), and against 10 measured Ehrlich–Schwoebel barriers it is 0.15 eV (120% of their mean size), with 0.68 eV the worst. PBEsol's are 39% and 136%, and RPBE's 30% and 98%. Always guessing the median measured value would err by 18% and 0.05 eV (44%), so both miss our marks. It was noticed afterwards that one measured descent probably counts from a trap at the step's brink. Counted so, r²SCAN+rVV10's median error falls to 0.10 eV (85%), which still misses. Real steps have kinks, at which descent can be easier."], "members": [{"member": "V(110)", "note": "Its own record lists a doubt.", "PBEsol": 0.27, "r²SCAN+rVV10": 0.054, "RPBE": 0.227}, {"member": "Nb(110)", "note": "Its own record lists a doubt.", "PBEsol": 0.481, "r²SCAN+rVV10": 0.488, "RPBE": 0.62}, {"member": "Mo(110)", "note": "Its own record lists a doubt.", "r²SCAN+rVV10": 0.782, "PBEsol": 0.716, "RPBE": 0.786}, {"member": "Ta(110)", "note": "Its own record lists a doubt.", "PBEsol": 0.666, "r²SCAN+rVV10": 0.71, "RPBE": 0.78}], "agreement": {"margin": 0.02, "all methods": {"on_each_member's_sign": {"agree": 4, "disagree": 0}, "on_each_pair's_order": {"agree": 5, "disagree": 0, "too_close_to_tell": 1}}, "r²SCAN+rVV10 against PBEsol": {"on_each_member's_sign": {"agree": 4, "disagree": 0}, "on_each_pair's_order": {"agree": 6, "disagree": 0}, "mean_difference": -0.0248, "mean_absolute_difference_as_percent_of_the_mean_size": 15.6, "mean_absolute_difference_in_changes_between_members_as_percent_of_their_mean_size": 58.0}, "RPBE against PBEsol": {"on_each_member's_sign": {"agree": 4, "disagree": 0}, "on_each_pair's_order": {"agree": 5, "disagree": 0, "too_close_to_tell": 1}, "mean_difference": 0.07, "mean_absolute_difference_as_percent_of_the_mean_size": 17.2, "mean_absolute_difference_in_changes_between_members_as_percent_of_their_mean_size": 38.7}}}, {"quantity": "energy at the step's foot, from the terrace, in eV", "methods_and_checks": ["Plane-wave PAW in the DFT code. Sites and paths were searched on a learned potential that was corrected to each member's first method, and were converged in every semilocal one, while any hybrid's values are single points. The steps lie only four to six rows apart, and wider terraces weren't tried. That, the slab's thinness and its k-mesh can each move a small value by a large part of itself. It is negative where the step's foot binds the adatom more strongly than the terrace does. It wasn't checked against measurements."], "members": [{"member": "V(110)", "note": "Its own record lists a doubt.", "PBEsol": -0.519, "r²SCAN+rVV10": -0.389, "RPBE": -0.331}, {"member": "Nb(110)", "note": "Its own record lists a doubt.", "PBEsol": -0.517, "r²SCAN+rVV10": -0.476, "RPBE": -0.347}, {"member": "Mo(110)", "note": "Its own record lists a doubt.", "r²SCAN+rVV10": -0.387, "PBEsol": -0.424, "RPBE": -0.259}, {"member": "Ta(110)", "note": "Its own record lists a doubt.", "PBEsol": -0.443, "r²SCAN+rVV10": -0.433, "RPBE": -0.278}, {"member": "W(110)", "note": "Its own record lists a doubt.", "r²SCAN+rVV10": -0.262, "PBEsol": -0.297, "RPBE": -0.134}], "agreement": {"margin": 0.02, "all methods": {"on_each_member's_sign": {"agree": 5, "disagree": 0}, "on_each_pair's_order": {"agree": 6, "disagree": 1, "too_close_to_tell": 3}}, "r²SCAN+rVV10 against PBEsol": {"on_each_member's_sign": {"agree": 5, "disagree": 0}, "on_each_pair's_order": {"agree": 6, "disagree": 1, "too_close_to_tell": 3}, "mean_difference": 0.0506, "mean_absolute_difference_as_percent_of_the_mean_size": 11.5, "mean_absolute_difference_in_changes_between_members_as_percent_of_their_mean_size": 45.8}, "RPBE against PBEsol": {"on_each_member's_sign": {"agree": 5, "disagree": 0}, "on_each_pair's_order": {"agree": 8, "disagree": 0, "too_close_to_tell": 2}, "mean_difference": 0.17, "mean_absolute_difference_as_percent_of_the_mean_size": 38.7, "mean_absolute_difference_in_changes_between_members_as_percent_of_their_mean_size": 10.2}}}, {"quantity": "adsorption energy at the step's foot, in eV", "methods_and_checks": ["Plane-wave PAW in the DFT code. Sites and paths were searched on a learned potential that was corrected to each member's first method, and were converged in every semilocal one, while any hybrid's values are single points. The steps lie only four to six rows apart, and wider terraces weren't tried. That, the slab's thinness and its k-mesh can each move a small value by a large part of itself. An adsorption energy is from the clean slab and the free atom, and is negative where the atom binds. Against 26 measured adsorption energies of metal atoms, nearly all on metals, r²SCAN+rVV10's median error is 26% (0.53 eV; always guessing the measured median gives 15%), and it binds too strongly in 21. That misses our mark of 10%."], "members": [{"member": "V(110)", "note": "Its own record lists a doubt.", "PBEsol": -5.651, "r²SCAN+rVV10": -5.5, "RPBE": -4.458}, {"member": "Nb(110)", "note": "Its own record lists a doubt.", "PBEsol": -5.488, "r²SCAN+rVV10": -5.492, "RPBE": -4.329}, {"member": "Mo(110)", "note": "Its own record lists a doubt.", "r²SCAN+rVV10": -5.168, "PBEsol": -5.216, "RPBE": -4.001}, {"member": "Ta(110)", "note": "Its own record lists a doubt.", "PBEsol": -5.779, "r²SCAN+rVV10": -5.844, "RPBE": -4.612}, {"member": "W(110)", "note": "Its own record lists a doubt.", "r²SCAN+rVV10": -5.323, "PBEsol": -5.357, "RPBE": -4.133}], "agreement": {"margin": 0.02, "all methods": {"on_each_member's_sign": {"agree": 5, "disagree": 0}, "on_each_pair's_order": {"agree": 9, "disagree": 0, "too_close_to_tell": 1}}, "r²SCAN+rVV10 against PBEsol": {"on_each_member's_sign": {"agree": 5, "disagree": 0}, "on_each_pair's_order": {"agree": 9, "disagree": 0, "too_close_to_tell": 1}, "mean_difference": 0.0328, "mean_absolute_difference_as_percent_of_the_mean_size": 1.1, "mean_absolute_difference_in_changes_between_members_as_percent_of_their_mean_size": 34.1}, "RPBE against PBEsol": {"on_each_member's_sign": {"agree": 5, "disagree": 0}, "on_each_pair's_order": {"agree": 10, "disagree": 0}, "mean_difference": 1.19, "mean_absolute_difference_as_percent_of_the_mean_size": 21.7, "mean_absolute_difference_in_changes_between_members_as_percent_of_their_mean_size": 12.5}}}]}